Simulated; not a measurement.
{"formula": "C21H10BrClMnNO4", "space_group": "P-1", "property": "Bader charges", "method": {"name": "r²SCAN+rVV10, with Bader's analysis of the density", "program": "our DFT code", "known_error": "In our tests on over 100 crystals, our DFT code's and VASP's mean charges of an element differed by 0.01 e in the median, and by about 0.3 e at most, in perchlorates, where our DFT code's match a calculation with all the electrons."}, "notes": ["Sites are numbered by element in the order of the structure's list, and are given only where an element's atoms differ by 0.05 e or more.", "A Bader charge is not an oxidation state: in a salt it's usually smaller, and in an alloy it also counts how the atoms share the space.", "Our own script averages the atoms' charges, and gives any maximum of the density on a bond between two like atoms of a non-metal or metalloid to those atoms."], "caution": "The crystal's structure or ground state is in some doubt; see the notes after the results.", "structure": {"cell": {"a": 7.675, "b": 8.319, "c": 16.257, "alpha": 76.98, "beta": 75.53, "gamma": 68.6}, "sites": [["N", "2i", 0.2186, 0.2921, 0.2573], ["H", "2i", -0.0104, 0.8509, 0.9215], ["H", "2i", 0.0407, 0.2224, 0.6086], ["H", "2i", 0.0761, 0.3017, 0.8045], ["H", "2i", 0.0582, 0.801, 0.6312], ["H", "2i", 0.174, 0.0943, 0.9314], ["H", "2i", 0.1951, 0.6055, 0.2833], ["H", "2i", 0.2672, 0.6375, 0.8238], ["H", "2i", 0.2953, 0.6278, 0.5232], ["H", "2i", 0.3809, 0.8416, 0.0521], ["H", "2i", 0.4633, 0.6376, 0.1816], ["Mn", "2i", 0.3876, 0.0382, 0.2812], ["C", "2i", 0.001, 0.3327, 0.8676], ["C", "2i", 0.0554, 0.2135, 0.9411], ["C", "2i", 0.036, 0.7564, 0.9764], ["C", "2i", 0.0438, 0.349, 0.6136], ["C", "2i", 0.0523, 0.6764, 0.6251], ["C", "2i", 0.0829, 0.3915, 0.319], ["C", "2i", 0.0879, 0.5541, 0.3255], ["C", "2i", 0.1478, 0.5138, 0.1214], ["C", "2i", 0.1809, 0.4162, 0.5601], ["C", "2i", 0.1908, 0.6009, 0.9628], ["C", "2i", 0.1858, 0.5791, 0.5648], ["C", "2i", 0.2418, 0.3578, 0.1766], ["C", "2i", 0.242, 0.4836, 0.0363], ["C", "2i", 0.2763, -0.0086, 0.3897], ["C", "2i", 0.3014, 0.5519, 0.883], ["C", "2i", 0.3958, 0.2401, 0.1206], ["C", "2i", 0.3941, 0.3233, 0.0324], ["C", "2i", 0.4522, 0.3967, 0.8797], ["C", "2i", 0.4401, 0.9123, 0.6823], ["C", "2i", 0.5005, 0.279, 0.954], ["C", "2i", 0.4725, 0.1877, 0.7136], ["O", "2i", 0.21, 0.9544, 0.4599], ["O", "2i", 0.3289, 0.8843, 0.6566], ["O", "2i", 0.3888, 0.3346, 0.7089], ["O", "2i", 0.496, 0.0966, 0.153], ["Br", "2i", 0.1505, 0.9619, 0.2275], ["Cl", "2i", 0.3555, 0.2913, 0.488]], "relaxed_in": "r²SCAN+rVV10", "starting_structure": "a measured one from the Crystallography Open Database"}, "values": {"mean_charges_e": {"N": -1.28, "H": 0.09, "Mn": 1.22, "C": 0.23, "O": -1.19, "Br": -0.58, "Cl": -0.24}, "charges_of_unlike_sites_e": {"C1": 0.01, "C2": -0.02, "C3": -0.04, "C4": 0.02, "C5": 0.01, "C6": 0.35, "C7": -0.01, "C8": -0.02, "C9": 0.04, "C10": 0.01, "C11": 0.04, "C12": 0.65, "C13": -0.04, "C14": 0.97, "C15": -0.04, "C16": 0.92, "C17": -0.03, "C18": -0.01, "C19": 0.96, "C20": 0.0, "C21": 0.97}, "mean_basin_volumes_Å3": {"N": 12.1, "H": 6.7, "Mn": 8.3, "C": 10.2, "O": 19.0, "Br": 38.3, "Cl": 30.3}}, "ground_state": {"method": "r²SCAN+rVV10", "program": "our DFT code", "energy_above_hull_meV_per_atom": 313, "magnetic_order": "none"}, "notes_on_the_results": {"notes": ["The basins leave out 3% of the cell, where the density is under 0.001 electrons per bohr³.", "The remaining notes are on the crystal's structure and ground state.", "Its volume ends 8% smaller than in the measured structure from which it began. The calculation leaves out thermal and zero-point expansion.", "In our tests on crystals of molecules, so narrow a gap in r²SCAN+rVV10 was typically 25 to 40% narrower than HSE06's."]}, "run_times": {"this_property": ["Our DFT code, r²SCAN+rVV10 single point with Bader charges (78 atoms, 40 k-points): 38 s on 16 vCPUs (AMD EPYC)."]}}